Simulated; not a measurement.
{"film": "amorphous In–Ga–Zn oxide (In:Ga:Zn = 2:1:3)", "defect": "an oxygen vacancy", "method": "Plane-wave PAW DFT in VASP 6.6.1, with the potentials In_d, Ga_d_GW, Zn, O and H, at 450 eV, in a periodic amorphous cell of about 72 metal atoms, made self-consistent at the one k-point (¼, ¼, ¼). Each run begins with a rough one in PBEsol, which in a charged cell gives a BRMIX warning, as it starts from neutral atoms. Every run is a single point at a structure that r²SCAN relaxed in our DFT code, in a cell that a learned potential had quenched. A defect's structure is a minimum from a search about one site. It needn't be the lowest there, nor its charge the stable one. The cell has one defect for about 100 O, and a uniform background cancels any charge. Its O are matched to the perfect film's by the least movement, which also names any vacant site, and a distance from the defect is from the nearest of that site and its H. r²SCAN and LAK are meta-GGAs, and HSE06 is a screened hybrid. A shift is a core electron's binding energy, as XPS sees it, less its element's mean in the perfect cell. An initial-state shift has no hole, and is that of the depth of r²SCAN's 1s level, for the metals too. A shift with the hole comes from the cost in total energy of taking an electron from one atom's O 1s, In 3d, Ga 2p or Zn 2p shell and out of the cell, while the valence electrons relax, without spin, and the atoms and the other core electrons are held. That cost less the 1s level's depth is set against its mean over eight O, or two atoms of that metal, drawn at random from the perfect cell, and the difference is added to the initial-state shift. A defect's cell is aligned with the perfect one on the levels of the half of the atoms that lie furthest from the defect. The atoms described are any hydroxyl's O, the nearest metal to any H on metal and, where electrons are trapped, the nearby metal or pair of metals whose spheres gain most s electrons in r²SCAN. Beside an H, those must also match the metals that hold the electrons in our DFT code. If that leaves no O or no metal, the most changed one is added, which is that within 4 Å whose 1s level the defect moves most, up or down. In, Ga and Zn count as bonded to O within 2.65, 2.35 and 2.5 Å, and to H within 2.45, 2.2 and 2.25, and H to O within 1.3.", "film's_making": "The film is modelled by 7 cubic, periodic and stoichiometric cells of 162 atoms, with no surface and no hydrogen of their own. A learned potential cooled each from a melt, at 10 K/ps from 1,900 to 700 K, at no pressure. 3 more of this film's cells were dropped for beginning to crystallise. r²SCAN relaxed the cells to zero pressure, though a cube keeps a shear stress of about 1 GPa, and aged them: it put a vacancy (neutral, and +2) or a proton at each O, or a hydride beside each metal atom, relaxed, undid that and relaxed again, and kept any form that was over 0.04 eV lower with no O–O or metal–metal bond. A wider search can still find lower ones. A sputtered or ALD film isn't made so, and its structure may differ.", "known_errors": "An initial-state shift can have the wrong sign beside a defect: in our first 450 or so defects, r²SCAN's hole added 0.4 to 1.0 eV at a hydroxyl, and took 0.3 to 1.0 eV from a metal with trapped electrons, 0.2 ± 0.1 from a hydride's metal and 0.1 ± 0.2 from an O beside a vacancy. Beside a charged defect that was alone, with no free carriers, the shifts would be roughly 0.2 eV higher for each positive charge and lower for each negative one, which can be 100% of them, and that isn't added. The few drawn atoms leave the zero of the shifts with a hole unsure by about 0.04 eV, or 8% of a shift of 0.5 eV. In five defects' cells, a cutoff of 600 eV or four k-points moved r²SCAN's shifts by at most 0.01 eV, or 2% of their mean size. Between gases, such shifts were within about 5% of those of PySCF with all electrons, though each metal had only two or three gases. No larger cell was tried, and no second code has repeated a film.", "lab_check": "Against hydroxyls' measured O 1s shifts in eight crystalline hydroxides and oxyhydroxides, r²SCAN's were 14% (0.16 eV) off on average, mostly too small, which passes our bar of 25%. LAK's and HSE06's were 12% off. In amorphous InGaZnO₄, ZnGa₂O₄ and ZnAl₂O₄, seven separations of O 1s from a metal's line, less the same in that metal's own oxide, were 92% (0.23 eV) off in r²SCAN, which misses that bar, though the sources themselves scatter by 0.1 to 0.3 eV. The shifts of metal–metal bonds in GaSe and InSe had the right sign and were 33% too small, but are too few for a test. No shift at a vacancy or a hydride was checked.", "series": "XPS shifts: oxygen vacancies in amorphous In–Ga–Zn oxide (In:Ga:Zn = 2:1:3)", "cell": {"name": "cell 6, site 121", "atoms_with_no_defect": "In24 Ga12 Zn36 O90", "side_Å": 12.56, "film's_density_g/cm³": 6.06}, "charge": "+2", "metals_about_the_vacant_site_in_the_perfect_film": "In2Zn", "atoms_within_4_Å_of_the_defect_or_described_below,_by_their_numbers_in_this_cell,_xyz_in_Å": "the vacant site: 0.00 0.00 0.00; In 12: 1.24 -1.67 -1.08; In 1: -0.47 2.02 -1.33; O 113: -2.61 -0.49 -0.07; O 96: 1.40 2.31 -0.48; O 103: -1.17 0.42 -2.49; Zn 47: -2.04 -0.94 1.66; O 104: 2.77 -0.47 0.02; Ga 31: -2.07 -1.05 -1.73; Ga 27: -0.11 0.98 2.83; O 85: 1.16 -2.66 0.83; O 138: 1.62 -0.26 -2.56; O 151: -0.78 -2.44 -1.68; O 86: -1.87 1.13 2.15; Zn 70: 2.81 1.18 -1.25; O 89: -0.74 -1.03 3.09; O 125: -2.08 2.64 -0.26; O 156: 1.60 0.14 2.99; Zn 69: 1.32 -1.79 2.64; O 77: 0.31 2.71 2.12; Zn 41: 3.14 0.29 1.80; Ga 30: 1.81 3.04 1.17; In 21: -3.55 1.35 0.65", "about_this_form": ["The perfect film here is a lower form of the cell, to which the search for this defect led, though the drawn atoms are the first form's."], "atoms": [{"line": "O 1s of atom 113", "is": "the most changed O within 4 Å", "neighbours_(and_how_many_O_each_metal_has)": "Ga at 1.84 Å (4 O), Zn at 1.87 Å (4 O), In at 2.19 Å (6 O)", "from_the_defect_Å": 2.65, "in_the_perfect_film": "Ga at 1.93 Å (4 O), Zn at 1.95 Å (4 O), Zn at 2.07 Å (4 O), In at 2.38 Å (6 O)", "moved_from_there_Å": 0.44, "initial-state_shift_in_r²SCAN_eV": 0.2, "of_which_the_change_from_the_perfect_film_eV": -0.64, "shift_with_the_hole_eV": {"r²SCAN": 0.35, "LAK": 0.39, "HSE06": 0.35}}, {"line": "In 3d of atom 12", "is": "the most changed metal within 4 Å", "neighbours": "O at 2.08, 2.08, 2.15, 2.23 and 2.25 Å; nearest metal Ga at 2.91 Å", "from_the_defect_Å": 2.35, "in_the_perfect_film": "O at 2.11, 2.13, 2.16, 2.18, 2.27 and 2.38 Å; nearest metal Ga at 2.95 Å", "moved_from_there_Å": 0.24, "initial-state_shift_in_r²SCAN_eV": 0.31, "of_which_the_change_from_the_perfect_film_eV": 0.53, "shift_with_the_hole_eV": {"r²SCAN": 0.25, "LAK": 0.24, "HSE06": 0.29}}], "other_atoms_within_4_Å": {"columns": "the atom (and its neighbours), its distance from the defect in Å, its initial-state shift in r²SCAN, and the change in that from the perfect film, in eV", "rows": ["In 1 (4 O, was 5 O) 2.46 0.77 0.42", "O 96 (InGaZn2) 2.75 0.53 0.17", "O 103 (In2GaZn) 2.78 0.83 0.23", "Zn 47 (4 O) 2.80 0.65 0.16", "O 104 (InGaZn2) 2.81 -0.39 0.06", "Ga 31 (4 O) 2.90 0.07 -0.22", "Ga 27 (5 O) 2.99 0.09 -0.27", "O 85 (InGaZn2) 3.02 0.31 0.21", "O 138 (In2Zn2) 3.04 0.12 0.21", "O 151 (InGaZn2) 3.07 0.77 0.20", "O 86 (In2GaZn2) 3.07 -0.28 -0.18", "Zn 70 (5 O) 3.30 -0.10 -0.12", "O 89 (In2GaZn2) 3.34 0.17 -0.02", "O 125 (In3Zn) 3.37 0.01 0.05", "O 156 (GaZn3) 3.39 0.42 -0.14", "Zn 69 (5 O) 3.46 -0.31 -0.03", "O 77 (InGa2) 3.46 0.39 -0.07", "Zn 41 (4 O) 3.63 -0.22 -0.11", "Ga 30 (4 O) 3.73 -0.07 0.06", "In 21 (6 O) 3.85 -0.13 -0.37"]}, "initial-state_shifts_in_r²SCAN_of_the_cell's_89_O": {"mean_change_from_the_perfect_film_of_the_12_within_4_Å_eV": 0.0, "greatest_eV": {"here": 0.84, "at_the_same_sites_in_the_perfect_film": 0.94}, "number_over_+0.8_eV": {"here": 3, "at_the_same_sites_in_the_perfect_film": 3}}, "rough_addition_to_the_shifts_beside_the_defect_if_it_were_alone,_with_no_background_or_free_carriers,_as_a_point_charge_in_the_film's_calculated_static_permittivity_eV": 0.37, "mean_seconds_for_one_hole_on_16_vCPUs,_with_the_last_two_starting_from_r²SCAN's_orbitals": {"the start in PBEsol": 294, "r²SCAN": 510, "LAK": 594, "HSE06": 3247}, "run_times": ["r²SCAN ground state, with core levels and field gradients, in VASP, 2 runs (161 to 162 atoms): 610 to 656 s each on 16 vCPUs (AMD EPYC).", "single points with a core hole in r²SCAN, then LAK, then HSE06, in VASP, 2 runs (161 atoms): 4,450 to 4,846 s each on 16 vCPUs (AMD EPYC).", "LAK ground state, with core levels and field gradients, in VASP (161 atoms): 840 s on 16 vCPUs (AMD EPYC).", "HSE06 ground state, with core levels and field gradients, in VASP (161 atoms): 3,463 s on 16 vCPUs (AMD EPYC)."]}